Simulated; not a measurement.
{"formula": "Bi2AsP", "space_group": "R3m", "property": "plasma frequency and Fermi velocity", "method": {"name": "r²SCAN+rVV10", "program": "The DFT code and BoltzTraP2 26.3.1", "known_error": "In our tests on 28 metals, its plasma frequencies missed the measured ones by 13% in the median and were mostly too high, most of all in the magnets Fe and FeSn, at 1.7 and 2.6 times the measured."}, "notes": ["BoltzTraP2 interpolated the bands from 564 irreducible k-points. The sums over the Fermi surface are at 300 K, without spin–orbit coupling. The plasma frequency is Drude's, unscreened. All electrons are taken to have one mean free path λ, which isn't calculated. Correlations that make electrons heavier are left out."], "structure": {"cell": {"a": 4.026, "c": 24.193}, "sites": [["Bi", "3a", 0, 0, 0], ["Bi", "3a", 0, 0, 0.1705], ["As", "3a", 0, 0, 0.5669], ["P", "3a", 0, 0, 0.3911]], "relaxed_in": "r²SCAN+rVV10", "starting_structure": "a calculated one from the Alexandria database"}, "values": {"plasma_frequency_eV": 1.51, "rms_fermi_velocity_1e5_m_per_s": 4.79, "resistivity_times_mean_free_path_1e-16_ohm_m2": 110, "lowest_plasma_frequency_eV": 1.4, "highest_plasma_frequency_eV": 1.56, "resistivity_times_mean_free_path_along_best_axis_1e-16_ohm_m2": 102, "resistivity_times_mean_free_path_along_worst_axis_1e-16_ohm_m2": 131}, "ground_state": {"method": "r²SCAN+rVV10", "program": "dft", "energy_above_hull_meV_per_atom": 94, "magnetic_order": "none"}, "notes_on_the_results": {"notes": ["The plasma frequency is 1.56 eV in the ab plane and 1.40 along c, with a root mean square of 1.51. On their own k-mesh, these sums have 0.11 states per eV and atom at the Fermi level.", "The resistivity times λ is 102 × 10⁻¹⁶ Ω m² in the ab plane and 131 along c, with a harmonic mean of 110.", "The remaining notes are on the crystal's structure and ground state.", "Spin–orbit coupling takes the ground state's density of states at the Fermi level from 0.10 to 0.14 per eV per atom."]}, "run_times": {"this_property": ["r²SCAN+rVV10 single point with band energies, 2 runs (4 atoms, 400 k-points): 20 s (bands at 80 k-points) and 28 s (bands at 213 k-points) on 4 vCPUs (Intel Xeon).", "r²SCAN+rVV10 single point with band energies, 3 runs (4 atoms, 400 k-points): from 10 s (bands at 320 k-points) to 21 s (bands at 564 k-points) on 16 vCPUs (Intel Xeon), summing to 41 s.", "BoltzTraP2, band interpolation and Boltzmann transport, 3 runs (4 atoms, 2 bands): from 5 s (80 irreducible k-points) to 6 s (564 irreducible k-points) on 4 vCPUs (AMD EPYC), summing to 16 s.", "Together these used 15 vCPU-minutes."]}}